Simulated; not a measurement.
{"formula": "Ca2Bi2O5", "space_group": "P-1", "property": "spin–orbit splittings at the band edges", "method": {"name": "r²SCAN with spin–orbit coupling", "program": "dft", "known_error": "In our tests on 11 semiconductors with no atom heavier than tellurium, r²SCAN's split-off energies were typically 5% under the measured ones (in Carrier and Wei, arXiv:cond-mat/0403409), while its gaps are usually too narrow, and its spin splittings have had only one test against measurement (Sakano et al., arXiv:1205.3005)."}, "notes": ["The bands, and so the gap, were made self-consistent with spin–orbit coupling, with no atom moved.", "The crystal has an inversion, which with time reversal keeps every level twofold, so no band's spins are split.", "Coordinates of k are in the reciprocal axes of the conventional cell."], "caution": "The crystal's structure or ground state is in some doubt; see the notes after the results.", "values": {"r²SCAN_gap_without_the_coupling_eV": 3.09, "r²SCAN_gap_with_the_coupling_eV": 3.02, "valence_top_at": "near k = (0.17, −0.5, 0.33)", "conduction_bottom_at": "zone-boundary point k = (0.5, 0, 0)", "valence_spin_splitting_meV": 0, "valence_spin_splitting_coefficient_α_eV_Å": 0, "conduction_spin_splitting_meV": 0, "conduction_spin_splitting_coefficient_α_eV_Å": 0}, "structure": {"cell": {"a": 10.112, "b": 10.165, "c": 10.524, "alpha": 107.45, "beta": 116.87, "gamma": 93.32}, "sites": [["Ca", "2i", 0.0232, 0.4407, 0.3368], ["Ca", "2i", 0.071, 0.6709, 0.161], ["Ca", "2i", 0.1552, 0.9101, 0.9771], ["Ca", "2i", 0.2992, 0.2841, 0.1855], ["Ca", "2i", 0.3947, 0.653, 0.4848], ["Ca", "2i", 0.3993, 0.8426, 0.8538], ["Bi", "2i", 0.0727, 0.8116, 0.5341], ["Bi", "2i", 0.189, 0.0734, 0.3326], ["Bi", "2i", 0.2507, 0.1655, 0.8215], ["Bi", "2i", 0.2926, 0.5572, 0.0138], ["Bi", "2i", 0.3484, 0.4248, 0.6478], ["Bi", "2i", 0.4793, 0.9305, 0.3051], ["O", "2i", 0.0248, 0.0636, 0.7223], ["O", "2i", 0.0722, 0.5858, 0.9231], ["O", "2i", 0.1029, 0.1203, 0.1382], ["O", "2i", 0.12, 0.4239, 0.5786], ["O", "2i", 0.1362, 0.769, 0.7366], ["O", "2i", 0.152, 0.6708, 0.4081], ["O", "2i", 0.1949, 0.3403, 0.9668], ["O", "2i", 0.2228, 0.8829, 0.22], ["O", "2i", 0.3015, 0.959, 0.6773], ["O", "2i", 0.3254, 0.4049, 0.4339], ["O", "2i", 0.3315, 0.0897, 0.9968], ["O", "2i", 0.3251, 0.606, 0.232], ["O", "2i", 0.3991, 0.8324, 0.0724], ["O", "2i", 0.4286, 0.1331, 0.3409], ["O", "2i", 0.441, 0.638, 0.7257]], "relaxed_in": "r²SCAN", "starting_structure": "a calculated one from the Materials Project"}, "ground_state": {"method": "r²SCAN", "program": "dft", "energy_above_hull_meV_per_atom": 7, "magnetic_order": "none"}, "notes_on_the_results": {"notes": ["Without the coupling, neither edge is a threefold level that lies clear of the other bands, so no split-off energy is given.", "The remaining notes are on the crystal's structure and ground state.", "Learned potentials relaxed some other structures of this formula and put them higher, and DFT didn't calculate them, so one may still be lower.", "Without spin–orbit coupling, a wide gap in r²SCAN of an oxide of Bi is typically within about 10% of the measured edge of absorption."]}, "run_times": {"this_property": ["r²SCAN+SOC single point with band energies (54 atoms, 18 k-points, with a search for the band edges over many further k-points): 1.8 min on 16 vCPUs (AMD EPYC)."]}}